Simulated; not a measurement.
{"formula": "B6O", "space_group": "R-3m", "property": "point defect", "of": {"defect": "F on O's site"}, "method": {"name": "DD-RSH-CAM supercell at one k-point, with the atoms held where r²SCAN left them after a search in PBEsol, and corrected for its size", "program": "VASP 6.6.1, with our DFT code for the band gap and the permittivities, and pydefect 0.10.1 for the correction", "known_error": "Seventeen donors' levels were 0.19 eV from measured ones on average, but the six deeper than 0.1 eV were 0.4 off and the worst 1.7."}, "notes": ["Charges from +1 to −1 were calculated, in a supercell of 112 atoms whose images lie 10.3 Å apart. There, at one mean-value k-point, away from Γ, VASP relaxed ten defect structures with PBEsol, and then, with r²SCAN, the best at each charge that the defect held. A relaxation stops, often at its first step in the second functional, once it is predicted to gain under 4 meV more in the first or 8 meV in the second, and that gain is counted. One that runs out of steps may have up to 50 meV left. The size correction (after Kumagai and Oba) uses a static permittivity of 6.2 to 6.3 by axis.", "Only the nearest neighbours are listed, so longer bonds may be left out.", "The remaining notes are on the crystal's structure and ground state.", "The gap in r²SCAN is typically 20 to 30% too narrow, by our tests."], "caution": "Some of these results are doubtful; see the notes after them.", "structure": {"cell": {"a": 5.372, "c": 12.28}, "sites": [["B", "18h", 0.1105, 0.8895, 0.3875], ["B", "18h", 0.1581, 0.8419, 0.1404], ["O", "6c", 0, 0, 0.1218]], "relaxed_in": "r²SCAN", "starting_structure": "a measured one from the Crystallography Open Database"}, "values": {"host_band_gap_eV": 3.14, "stable_charges": [1, 0, -1], "transition_levels": [{"charges": "+1/0", "above_valence_band_eV": 2.75, "below_conduction_band_eV": 0.4}, {"charges": "0/-1", "above_valence_band_eV": 2.88, "below_conduction_band_eV": 0.26}]}, "ground_state": {"method": "r²SCAN", "program": "our DFT code", "energy_above_hull_meV_per_atom": 0, "magnetic_order": "none"}, "notes_on_the_results": {"notes": ["VASP then ran DD-RSH-CAM on three of the defect's structures and on the perfect cell, with the atoms held. Those are the states that were stable in r²SCAN or might become so, and the hybrid hasn't tested any other charge. The valence-band top is the perfect cell's highest level, moved by r²SCAN's step from its k-point to the true top, and the gap of 3.1 eV is DD-RSH-CAM's by our DFT code. DD-RSH-CAM's share of exact exchange falls from 100% at short range to 18% at long range, which is the inverse of the crystal's electronic permittivity, and is half way between at 0.3 Å.", "As the Fermi level rises through the gap, the defect's charge goes from +1 to 0, then −1. (+1/0) lies 2.75 eV above the valence-band top and 0.40 eV below the conduction-band bottom. (0/−1) lies 2.88 eV above the valence-band top and 0.26 eV below the conduction-band bottom.", "Counting from the valence-band top, the study from r²SCAN's energies, in HSE06's gap of 2.8 eV, has (+1/0) at 2.40 eV; (0/−1) at 2.73 eV. That puts (+1/0) 0.41 eV and (0/−1) 0.08 eV below HSE06's conduction-band bottom.", "At a charge of +1, it has 3 B at 1.61 to 1.64 Å, where O had 3 B at 1.49 Å. At a charge of 0, with one unpaired electron and 31% of the atoms' spin on one B, it has 3 B at 1.57 to 1.82 Å, where O had 3 B at 1.49 Å. At a charge of −1, it has 1 B at 1.40 Å, where O had 3 B at 1.49 Å (of which 2 B are now 2.17 Å away), and lies 1.1 Å off the site.", "At a charge of −1, DD-RSH-CAM leaves a force of 0.8 eV/Å, net of any in the perfect cell, on an atom, so that state might gain up to some tenths of an eV by relaxing.", "At a charge of −1 the extra electrons spread widely from each of the search's usual starting structures that settled in PBEsol, whose conduction band lies too low. So three distorted starting structures were relaxed again at a k-point where that band lies 0.77 eV higher. The lowest structure that kept those electrons localised was relaxed in r²SCAN at the usual k-point, and kept them there too.", "The charge 0 is stable by only 0.06 eV, which is within this method's error, so it may not be stable at all. In our tests on nine oxides of Zn, Cd or main-group metals, DD-RSH-CAM's gap was always wider than the measured one, by 0.7 eV on average. So this gap may be too wide, and levels may lie nearer one edge or both than is given."]}, "run_times": {"this_property": ["Our DFT code, r²SCAN DFPT permittivity and Born charges with their ground state (14 atoms, 175 k-points, further k-points of its own for the field's response): 17 s on 4 vCPUs (Intel Xeon 6975P-C).", "Our DFT code, RPA@r²SCAN dielectric matrix at one q-point with its ground state (14 atoms, 9 k-points, 918 empty bands, 150 eV screening cutoff): 4 s on 16 vCPUs (AMD EPYC).", "Our DFT code, DD-RSH-CAM single point (14 atoms, 108 k-points): 14 s on 16 vCPUs (AMD EPYC).", "Our DFT code, DD-RSH-CAM's screened stand-in single point with band energies (14 atoms, 108 k-points, bands at 2 k-points): 27 s on 16 vCPUs (AMD EPYC).", "Our DFT code, r²SCAN single point (14 atoms, 108 k-points): 3 s on 4 vCPUs (AMD EPYC 9R45).", "Our DFT code, HSE06 single point with band energies (14 atoms, 108 k-points, bands at 2 k-points): 18 s on 16 vCPUs (AMD EPYC).", "Our DFT code, r²SCAN single point with band energies (14 atoms, 6×6×6 k-mesh, bands at 4 k-points): 3 s on 4 vCPUs (AMD EPYC 9R45).", "Our DFT code, r²SCAN DFPT Γ-point phonons, permittivity and Born charges with their ground state (14 atoms, 175 k-points, further k-points of its own for the field's response): 12 s on 16 vCPUs (AMD EPYC).", "pydefect, finite-size charge corrections, 12 runs: 2 to 3 s each on 4 vCPUs (AMD EPYC), summing to 25 s.", "Its runs, timed or not, include those on the perfect crystal, and the semilocal search for the defect's structures."]}}